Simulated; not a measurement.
{"formula": "AgCu2TaSe4", "space_group": "P-42m", "property": "point defect", "of": {"defect": "F on Se's site"}, "method": {"name": "r²SCAN+rVV10 supercell at one k-point, searched from several starting structures in PBEsol, corrected for its size, and set against HSE06's band edges", "program": "VASP 6.6.1, with our DFT code for the band edges and the permittivity, and pydefect 0.10.1 for the correction"}, "notes": ["Charges from +1 to −1 were calculated, in a supercell of 48 atoms whose images lie 10.0 Å apart. There, at one mean-value k-point, away from Γ, VASP relaxed twelve defect structures with PBEsol, and then, with r²SCAN+rVV10, the best at each charge that the defect held. A relaxation stops, often at its first step in the second functional, once it is predicted to gain under 4 meV more in the first or 8 meV in the second, and that gain is counted. One that runs out of steps may have up to 50 meV left. The size correction (after Kumagai and Oba) uses a static permittivity of 6.1 to 6.7 by axis.", "F₂ is taken as no richer than at 1000 K and 1 bar, and all else is at 0 K.", "The remaining notes are on the crystal's structure and ground state.", "r²SCAN+rVV10 puts Cu's and Ag's filled d levels too high, so such a compound's gap is typically 0.6 to 1.1 eV too narrow, and can close."], "caution": "Some of these results are doubtful; see the notes after them.", "values": {"host_band_gap_eV": 2.31, "stable_charges": [1, 0, -1], "transition_levels": [{"charges": "+1/0", "above_valence_band_eV": 1.46, "below_conduction_band_eV": 0.85}, {"charges": "0/-1", "above_valence_band_eV": 1.61, "below_conduction_band_eV": 0.7}], "formation_energy_with_fermi_level_at_valence_band_top_eV": {"+1": 1.43, "0": 2.89, "-1": 4.5}, "formation_energy_with_fermi_level_in_mid_gap_eV": 2.58, "growth_for_these_energies": {"favours_the_defect": "most", "chemical_potentials_from_elements_at_0_K_eV": {"F": -3.76, "Se": -0.37}, "in_equilibrium_with": ["elemental Ag", "solid Ag₂Se from the Materials Project", "solid CuTaSe₃ (structure by analogy)", "solid Cu₃TaSe₄ from the Materials Project", "solid TaF₅ from the Materials Project"]}, "unpaired_electrons": {"+1": 0, "0": 1, "-1": 0}, "capture_of_a_carrier": {"charge_before": 0, "captures": "hole", "zero_phonon_line_eV": 1.46, "relaxation_energy_eV": 0.56, "mean_phonon_energy_meV": null, "huang_rhys_factor": null, "classical_barrier_to_nonradiative_capture_eV": null, "emission_peak_if_radiative_eV": 0.9, "emission_width_at_300_K_eV": 0.41}}, "structure": {"cell": {"a": 5.651, "c": 6.056}, "sites": [["Ag", "1a", 0, 0, 0], ["Cu", "2f", 0.5, 0, 0.5], ["Ta", "1c", 0, 0, 0.5], ["Se", "4n", 0.2555, 0.2555, 0.2748]], "relaxed_in": "r²SCAN+rVV10", "starting_structure": "a calculated one, made by putting other elements into a structure from the Materials Project or the Crystallography Open Database and relaxing it with the learned potential PET-OMat"}, "ground_state": {"method": "r²SCAN+rVV10", "program": "our DFT code", "energy_above_hull_meV_per_atom": 0, "magnetic_order": "none"}, "notes_on_the_results": {"notes": ["Aligned by the mean electrostatic potential, HSE06's valence-band top lies 0.43 eV below r²SCAN+rVV10's, and its conduction-band bottom 0.21 eV above r²SCAN+rVV10's, whose gap is 1.68 eV with the supercell's settings. These values leave out spin–orbit coupling, which narrows the ground state's gap by 0.03 eV. Unless it is said below, a deep level stays put while those edges move, so its depth changes by that edge's shift.", "At a charge of +1, it has 1 Ta at 1.90 Å, where Se had 2 Cu at 2.42 Å, 1 Ta at 2.46 Å and 1 Ag at 2.63 Å (of which 1 Ag is now 2.99 Å away and 2 Cu are now 2.69 to 2.74 Å away), and lies 0.6 Å off the site. At a charge of 0, with one unpaired electron and 32% of the atoms' spin on one Ta, it has 1 Ta at 1.95 Å and 1 Cu at 2.24 Å, where Se had 2 Cu at 2.42 Å, 1 Ta at 2.46 Å and 1 Ag at 2.63 Å (of which 1 Ag is now 3.18 Å away and 1 Cu is now 2.98 Å away), and lies 0.8 Å off the site, and one Ag atom has moved 2.3 Å off its site. At a charge of −1, it has 1 Ta at 1.99 Å and 1 Cu at 2.17 Å, where Se had 2 Cu at 2.42 Å, 1 Ta at 2.46 Å and 1 Ag at 2.63 Å (of which 1 Ag is now 3.02 Å away and 1 Cu is now 3.11 Å away), and lies 1.1 Å off the site, and one Ag atom has moved 1.9 Å off its site.", "At a charge of 0 the defect can capture a hole from the valence-band top, which frees 1.46 eV. The atoms then rearrange, by 25.5 amu^½ Å in mass-weighted distance, and give 0.56 eV to phonons, so the emission peaks at 0.90 eV. An atom moves by 1.5 Å or more, so that distance is too long if a like site lies nearer. By the forces that set off that motion, the phonons' mean energy is 16 meV, and so the Huang–Rhys factor is 34. That makes the band 0.22 eV wide at half its height in the cold, and 0.41 eV at 300 K. The two states' parabolas cross 0.37 eV up, which is the classical barrier to capture without light. Any error in HSE06's gap passes into these energies. One pair of parabolas doesn't describe so long a move, so the phonons' energy, the Huang–Rhys factor and the barrier can't be trusted. In our tests in GaN, this method's emission peaks were 0.15 to 0.9 eV too low.", "The charge 0 is stable by only 0.08 eV, which is within this method's error, so it may not be stable at all. Only the nearest neighbours are listed, so longer bonds may be left out."], "on_the_method": {"known_error": "Twenty donors' levels were 0.15 eV from measured ones on average, but the seven deeper than 0.1 eV were 0.4 off and the worst 1.4; formation energies were 0.5 eV off for Schottky and Frenkel pairs, nearly all in halides, and a like calculation of neutral oxygen vacancies was 0.8 eV off."}}, "run_times": {"this_property": ["Our DFT code, r²SCAN single point, 2 runs (8 atoms): 6 s (48 k-points) and 15 s (192 k-points) on 4 vCPUs (AMD EPYC).", "Our DFT code, r²SCAN single point with band energies, 2 runs (8 atoms, 48 k-points): 6 s (bands at 13 k-points) and 16 s (bands at 41 k-points) on 4 vCPUs (AMD EPYC).", "Our DFT code, HSE06 single point with band energies (8 atoms, 54 k-points, bands at 8 k-points): 92 s on 16 vCPUs (Intel Xeon).", "Our DFT code, r²SCAN single point with band energies (8 atoms, 5×5×5 k-mesh, bands at 4 k-points): 7 s on 4 vCPUs (AMD EPYC).", "Our DFT code, r²SCAN DFPT Γ-point phonons, permittivity and Born charges with their ground state (8 atoms, 5×5×5 k-mesh, further k-points of its own for the field's response): 52 s on 16 vCPUs (Intel Xeon).", "pydefect, finite-size charge corrections, 13 runs: 2 to 3 s each on 4 vCPUs (AMD EPYC), summing to 27 s.", "Its runs, timed or not, include those on the perfect crystal, and any on an element, but not those behind its hull of competing phases."]}}